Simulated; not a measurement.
{"material": "amorphous Hf₅₃Zr₄₇ oxynitride with 25% N", "nominal_atomic_percent": {"Hf": 19.08, "N": 16.0, "O": 48.0, "Zr": 16.92}, "how_its_cells_were_made": "The learned potential PET-MAD-S 1.6 cooled 6 melts of about 100 atoms (starting temperature 4300 to 4500 K) at 95 to 290 K/ps, with its pressure corrected to DFT's, to 45% of their starting temperature, and then to 300 K in a few ps. VASP, in r²SCAN+rVV10 without spin, then relaxed each glass's atoms and volume at 0 K. Springs kept the hot anions from pairing. So fast a quench leaves more disorder than a real glass has, and the composition may really crystallise or unmix.", "cell": "Number 3 of 6. One cell's values scatter about the glass's.", "atoms_in_the_cell": {"Hf": 19, "N": 16, "O": 48, "Zr": 17}, "structure": {"method": "A learned potential's quench, last relaxed in r²SCAN+rVV10 by our DFT code.", "cubic_cell_side_angstrom": 10.72, "positions_angstrom": {"Hf": [[7.71, 2.38, 1.71], [7.97, 5.18, 9.93], [4.15, 9.68, 5.54], [10.42, 7.69, 3.88], [3.59, 6.04, 6.4], [2.93, 6.35, 2.95], [10.23, 2.51, 10.26], [5.39, 0.17, 0.9], [5.76, 4.9, 2.33], [3.33, 2.35, 6.78], [1.12, 4.22, 4.78], [9.1, 9.74, 6.37], [7.46, 10.27, 3.29], [8.77, 4.94, 3.72], [5.67, 2.91, 9.65], [5.18, 7.87, 0.74], [6.35, 7.52, 8.57], [9.17, 6.34, 6.54], [3.99, 9.73, 8.96]], "N": [[7.6, 5.43, 5.43], [8.96, 0.97, 2.56], [6.53, 9.22, 1.63], [10.37, 5.92, 4.95], [6.85, 6.9, 10.52], [9.93, 3.23, 4.46], [9.71, 6.35, 2.39], [1.56, 6.53, 10.57], [0.8, 1.45, 0.65], [2.5, 0.3, 6.48], [1.85, 2.24, 4.07], [1.7, 3.66, 6.63], [3.52, 0.86, 1.65], [9.59, 3.47, 1.45], [7.09, 6.44, 2.79], [7.82, 0.11, 5.24]], "O": [[9.13, 9.02, 2.7], [0.97, 9.19, 0.66], [10.55, 2.2, 8.3], [8.57, 7.98, 5.31], [7.68, 5.98, 8.1], [10.48, 0.77, 6.21], [2.62, 5.71, 8.12], [6.74, 4.11, 0.59], [5.85, 9.08, 4.56], [1.51, 4.88, 2.51], [1.53, 7.85, 3.09], [5.19, 4.89, 8.93], [9.17, 9.06, 10.66], [6.16, 9.51, 9.67], [9.71, 4.4, 7.11], [4.3, 3.66, 2.92], [7.17, 3.64, 3.15], [3.05, 10.27, 3.94], [6.68, 1.53, 0.1], [4.77, 6.09, 3.98], [6.17, 1.05, 2.65], [7.42, 3.54, 8.8], [2.39, 5.83, 4.83], [7.87, 8.67, 7.8], [9.5, 6.65, 10.59], [3.38, 8.06, 6.19], [4.41, 7.66, 9.33], [3.9, 9.43, 0.32], [0.74, 10.68, 2.82], [9.93, 4.49, 9.76], [1.62, 3.86, 10.06], [4.5, 4.19, 6.22], [10.13, 9.79, 8.31], [4.42, 0.88, 9.85], [4.04, 3.49, 0.03], [8.07, 0.73, 7.76], [1.99, 9.5, 8.91], [5.22, 2.33, 7.76], [2.47, 1.76, 8.6], [4.7, 1.32, 5.3], [4.3, 5.94, 1.15], [5.16, 10.12, 7.29], [10.69, 6.72, 8.01], [9.06, 0.91, 10.49], [3.88, 8.1, 2.37], [0.11, 9.21, 5.28], [5.58, 6.63, 6.75], [7.37, 2.82, 6.17]], "Zr": [[1.26, 0.19, 4.83], [6.38, 4.47, 7.02], [2.51, 9.58, 1.98], [6.44, 7.06, 4.66], [8.09, 10.2, 9.32], [8.27, 7.57, 1.36], [10.69, 2.17, 2.76], [0.74, 4.71, 8.24], [9.37, 2.54, 6.44], [6.46, 1.02, 6.44], [3.83, 1.85, 3.43], [1.02, 0.4, 7.96], [0.36, 7.97, 9.7], [3.33, 5.36, 10.02], [10.13, 10.41, 1.19], [2.71, 1.97, 10.67], [0.15, 5.37, 0.95]]}}, "density": {"method": "The volume that VASP's r²SCAN+rVV10 gave after the learned potential's quench.", "known_error": "It was 4% from the measured density (root mean square) in 45 oxide glasses and dense films.", "g_per_cm3": 8.0}, "thermal_conductivity": {"method": "Calculated by the harmonic theory of Allen and Feldman, in r²SCAN+rVV10 without spin, by our plane-wave PAW DFT code. That relaxed the cell's atoms again at its volume, to 0.003 eV/Å, and found its force constants by perturbation theory, at 500 eV and Γ. They were interpolated to 4×4×4 wavevectors, with the long-ranged forces of the Born charges. A mode's diffusivity sums its couplings to the others by the heat flux, and we gave that sum's delta function a Gaussian's standard deviation of 1.1 meV, which is four spacings of the lower half of the modes. The modes have Bose–Einstein statistics, and the structure is frozen at every temperature. Anharmonicity, the long free paths of sound waves, any electrons' heat and a film's interfaces are left out.", "known_error": "It usually reads low, and it failed its check on films. For about 55 bulk oxide glasses at room temperature, it gave a median 0.8 of the measured value, and 0.65 to 1.1 for eight in ten. About a quarter of those were measured as diffusivities, which we multiplied by our own heat capacities. For 19 oxide and nitride films the median was 0.8 too, but that range was 0.5 to 1.6, and it predicted the changes between one laboratory's films no better than assuming none. In–Zn and In–Ga–Zn oxides read 0.45 to 0.75, and no oxide of Hf or Zr could be checked. Other temperatures are nearly unchecked, and the cold values can be much lower still, as Si₃N₄'s was at 100 K.", "at_300_k_w_per_m_k": 0.903, "along_x_y_and_z_at_300_k_w_per_m_k": [0.916, 0.874, 0.92], "by_temperature_w_per_m_k": {"100 K": 0.428, "150 K": 0.605, "200 K": 0.739, "250 K": 0.835, "300 K": 0.903, "400 K": 0.988, "500 K": 1.04, "600 K": 1.06}}, "dielectric_response": {"method": "Perturbation theory in r²SCAN+rVV10 by our DFT code, on a shifted 2×2×2 mesh, with the ions' part from the harmonic modes at Γ. One soft mode can dominate that part in a cell.", "known_error": "These weren't themselves checked against measurements. In 356 oxide cells both constants were a median 2% above those of a method in VASP, whose static constant erred by about 25% against measured oxides. That one was 1.6 to 1.8 times too high for five of nine films with much La or Zr, and only 0.4 to 0.6 of the four highest measured constants, those of Nb₂O₅, SrTa₂O₆, LaLuO₃ and a bismuth borate.", "electronic_dielectric_constant": 5.59, "static_dielectric_constant": 26.1, "mean_born_charges_e": {"Hf": 4.98, "N": -3.35, "O": -2.69, "Zr": 5.19}}, "notes_on_the_results": {"remarks": ["2 of the 6 melts showed Bragg peaks at first, and ended amorphous only when cooled again, faster."]}, "run_times": ["r²SCAN+rVV10 relaxation, perturbation theory with a field and Allen–Feldman sums in our DFT code (100 atoms): 971 s on 16 vCPUs (AMD EPYC)."]}